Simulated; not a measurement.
{"formula": "TlInH", "space_group": "P1", "property": "relaxed structure and formation energy", "method": {"name": "r²SCAN+rVV10", "program": "dft", "known_error": "On layered crystals in our tests, it missed measured formation enthalpies by 0.08 eV per atom and volumes by 1.9% on average. Its competing phases and elements may have used any of our builds. Put on one zero, their energies agreed within 0.13 meV per atom in nine of ten, but about one magnetic run in fifty ended in another state."}, "notes": ["The values with spin–orbit coupling rest on a further run, with no atom moved. All the others leave it out.", "The hull is built from a list of measured and predicted phases of these elements, in the same method. Most of those were relaxed by a learned potential and then loosely by DFT, which in a few left the potential's cell as it was.", "Without spin–orbit coupling, which lowers free atoms of Tl, Pb, Bi and Po, the cohesive energy is too high.", "The states at the Fermi level are averaged over about 0.1 eV.", "The formation energy leaves out zero-point energy, which matters with so much hydrogen.", "A label such as Tl1 counts that element's sites, in the structure's order.", "The formation energy is relative to hcp Tl, fcc In and H₂ molecules.", "Our list of phases has no other structure of this formula, so none was compared."], "values": {"formation_energy_eV_per_atom": 0.06, "energy_above_hull_meV_per_atom": 65, "cohesive_energy_eV_per_atom": 2.39, "band_gap_eV": 0.0, "states_at_fermi_level_per_eV_per_atom": 0.23, "unenhanced_sommerfeld_coefficient_mJ_per_K2_per_mol_of_atoms": 0.54, "density_g_per_cm3": 7.49, "volume_Å3_per_atom": 23.66, "magnetic_order": "none", "formation_energy_with_spin_orbit_eV_per_atom": 0.064, "band_gap_with_spin_orbit_eV": 0.0, "states_at_fermi_level_with_spin_orbit_per_eV_per_atom": 0.24, "dimensions_of_bonding": 2, "is_polar": true, "nearest_neighbours_Å": {"H–H": 0.75, "In–In": 3.15, "Tl–In": 3.3}, "neighbours": {"Tl1": "3 In (1 at 3.30, 1 at 3.34 and 1 at 3.35 Å) and 6 Tl (2 at 3.37, 2 at 3.42 and 2 at 3.44 Å)", "Tl2": "3 In (1 at 3.30, 1 at 3.34 and 1 at 3.35 Å) and 6 Tl (2 at 3.37, 2 at 3.42 and 2 at 3.44 Å)", "In1": "9 In at 3.15 to 3.44 Å and 3 Tl (1 at 3.30, 1 at 3.34 and 1 at 3.35 Å) [anticuboctahedron]", "In2": "9 In at 3.15 to 3.44 Å and 3 Tl (1 at 3.30, 1 at 3.34 and 1 at 3.35 Å) [anticuboctahedron]", "H1": "1 H at 0.75 Å", "H2": "1 H at 0.75 Å"}, "lowest_mixture_of_other_formulas": [{"formula": "TlIn4", "space_group": "C2/m", "share_of_atoms": 0.417, "formation_energy_eV_per_atom": -0.008, "structure_is_by_analogy": true}, {"formula": "H2", "space_group": "I4/mmm", "share_of_atoms": 0.333, "formation_energy_eV_per_atom": -0.004, "structure_is_from": "the Materials Project"}, {"formula": "Tl", "share_of_atoms": 0.25}], "energy_above_that_mixture_meV_per_atom": 65}, "structure": {"cell": {"a": 3.367, "b": 3.421, "c": 14.238, "alpha": 82.87, "beta": 83.38, "gamma": 60.91}, "sites": [["Tl", "1a", 0, 0, 0], ["Tl", "1a", 0.1324, 0.1689, 0.5571], ["In", "1a", 0.2626, 0.2861, 0.1905], ["In", "1a", 0.8698, 0.8829, 0.3665], ["H", "1a", 0.388, 0.4209, 0.8054], ["H", "1a", 0.3995, 0.4454, 0.7523]], "relaxed_in": "r²SCAN+rVV10", "before_relaxation": {"source": "a calculated one from the Alexandria database", "space_group": "P1", "cell": {"a": 3.358, "b": 3.484, "c": 14.33, "alpha": 85.47, "beta": 85.06, "gamma": 61.87}, "sites": [["Tl", "1a", 0, 0, 0], ["Tl", "1a", 0.1857, 0.2017, 0.5624], ["In", "1a", 0.2776, 0.3071, 0.1922], ["In", "1a", 0.9127, 0.8892, 0.3703], ["H", "1a", 0.4874, 0.5204, 0.8071], ["H", "1a", 0.5073, 0.5193, 0.7542]]}}, "notes_on_the_results": {"notes": ["DFT reaches this structure both by itself and after a learned potential has taken the relaxation's first steps. No distortion of lower symmetry was looked for, except any that an order of spins or orbitals brings, so the crystal may be unstable against one.", "The crystal's structure is within 0.1 Å of space group Cm.", "The strongest bonds, judged by their lengths, form layers and separate H₂ groups, and the shortest contact between those is Tl–H at 3.36 Å.", "No moments survive from a start with parallel spins."]}, "run_times": {"relaxation_and_ground_state": ["The learned potential PET-MAD, first guess at the structure, which DFT may not use (6 atoms): 17 s on 4 vCPUs (AMD EPYC).", "r²SCAN+rVV10 single point, 4 runs (6 atoms): from 8 s (70 k-points, spin-polarised) to 9 s (240 k-points, light settings) on 4 vCPUs (AMD EPYC), summing to 35 s.", "r²SCAN+rVV10 single point, 2 runs (6 atoms, 240 k-points, spin-polarised, light settings): 5 to 6 s each on 16 vCPUs (AMD EPYC).", "r²SCAN+rVV10 relaxation, 6 runs (6 atoms): from 7 s (112 k-points, 9 steps) to 53 s (308 k-points, 22 steps) on 16 vCPUs, summing to 2.8 min.", "r²SCAN+rVV10 single point with band energies (6 atoms, 384 k-points, bands at 792 k-points): 25 s on 16 vCPUs (Intel Xeon).", "r²SCAN+rVV10 single point with density of states (6 atoms, 162 k-points, 1,296-point k-mesh for the density of states): 11 s on 16 vCPUs (Intel Xeon).", "r²SCAN+rVV10+SOC single point with density of states (6 atoms, 162 k-points, 1,296-point k-mesh for the density of states): 66 s on 16 vCPUs (Intel Xeon).", "Together these used 78 vCPU-minutes."]}}